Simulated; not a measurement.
{"formula": "Y2Fe6Ge3", "space_group": "P-62m", "property": "relaxed structure and formation energy", "method": {"name": "r²SCAN", "program": "dft", "known_error": "On magnetic metals in our tests, it missed measured formation enthalpies by 0.08 eV per atom and volumes by 2% on average. Its competing phases and elements may have used any of our builds. Put on one zero, their energies agreed within 0.13 meV per atom in nine of ten, but about one magnetic run in fifty ended in another state."}, "notes": ["A learned potential took the relaxation's first steps, and DFT finished it. No distortion of lower symmetry was looked for, except any that an order of spins or orbitals brings, so the crystal may be unstable against one.", "The hull is built from a list of measured and predicted phases of these elements, in the same method. Most of those were relaxed by a learned potential and then loosely by DFT, which in a few left the potential's cell as it was.", "In our tests the cohesive energies of 22 transition metals missed by 0.4 eV per atom on average, and a compound carries its elements' errors in proportion.", "The states at the Fermi level are averaged over about 0.1 eV.", "A label such as Fe1 counts that element's sites, in the structure's order.", "The formation energy is relative to hcp Y (ferromagnetic in r²SCAN, unlike the real metal; the moments lower that metal by about 40 meV per Y atom), ferromagnetic bcc Fe and diamond Ge.", "Our list of phases has no other structure of this formula, so none was compared.", "r²SCAN puts the magnetic metals Cr, Fe and Co too low in energy beside many of their compounds, so one that has been made can seem unstable, most of all where that element is among its competing phases. In our tests, the formation energies of CoSb, Co₂P, Zr₂Co, HfCo₂, FeGe, FeSi and Cr₃Si lay about 0.1 to 0.2 eV per atom above measured ones, but those of Pt's alloys with Cr or Fe (CrPt₃, FePt, FePt₃ and Fe₃Pt) lay about as far below.", "r²SCAN can give a metal moments that are too large, or that the real one lacks, and can choose the wrong order."], "caution": "Some of these results are doubtful; see the notes after them.", "structure": {"cell": {"a": 7.138, "c": 4.03}, "sites": [["Y", "2c", "1/3", "2/3", 0], ["Fe", "3f", 0.1898, 0, 0], ["Fe", "3g", 0.7597, 0, 0.5], ["Ge", "3g", 0.3997, 0, 0.5]], "relaxed_in": "r²SCAN", "before_relaxation": {"source": "a calculated one from the Alexandria database", "space_group": "P-62m", "cell": {"a": 7.004, "c": 4.066}, "sites": [["Y", "2c", "1/3", "2/3", 0], ["Fe", "3f", 0.1925, 0, 0], ["Fe", "3g", 0.7691, 0, 0.5], ["Ge", "3g", 0.4035, 0, 0.5]]}}, "values": {"formation_energy_eV_per_atom": -0.287, "energy_above_hull_meV_per_atom": 111, "cohesive_energy_eV_per_atom": 4.64, "band_gap_eV": 0.0, "states_at_fermi_level_per_eV_per_atom": 0.55, "unenhanced_sommerfeld_coefficient_mJ_per_K2_per_mol_of_atoms": 1.29, "density_g_per_cm3": 6.82, "volume_Å3_per_atom": 16.16, "magnetic_order": "antiferromagnetic", "kind_of_order_is_decided_in_this_method": true, "net_moment_μB_per_formula_unit": 0.0, "dimensions_of_bonding": 3, "is_polar": false, "nearest_neighbours_Å": {"Fe–Fe": 2.35, "Fe–Ge": 2.49, "Y–Ge": 2.97}, "neighbours": {"Y": "6 Ge at 2.97 Å and 9 Fe (3 at 3.02 and 6 at 3.43 Å)", "Fe1": "6 Fe (2 at 2.35 and 4 at 2.55 Å), 2 Ge at 2.51 Å and 2 Y at 3.02 Å", "Fe2": "3 Ge (2 at 2.49 and 1 at 2.57 Å), 4 Fe at 2.55 Å and 4 Y at 3.43 Å [2 more Fe at 2.97 Å]", "Ge": "5 Fe (2 at 2.49, 2 at 2.51 and 1 at 2.57 Å) and 4 Y at 2.97 Å"}, "shortest_distances_of_other_pairs_Å": {"Ge–Ge": 3.78}, "lowest_mixture_of_other_formulas": [{"formula": "Fe9Ge", "space_group": "C2/m", "share_of_atoms": 0.519, "formation_energy_eV_per_atom": -0.05, "structure_is_by_analogy": true}, {"formula": "YGe", "space_group": "Cmcm", "share_of_atoms": 0.286, "formation_energy_eV_per_atom": -0.977, "structure_is_from": "the Materials Project"}, {"formula": "YFe2Ge2", "space_group": "I4/mmm", "share_of_atoms": 0.195, "formation_energy_eV_per_atom": -0.473, "structure_is_from": "the Materials Project"}], "energy_above_that_mixture_meV_per_atom": 111}, "notes_on_the_results": {"notes": ["In its magnetic order, a distortion strains the crystal by up to 0.5% and shifts atoms by up to 0.08 Å, which is averaged out in the structure that is given."]}, "run_times": {"relaxation_and_ground_state": ["The learned potential PET-OMat, first guess at the structure, which DFT may not use (11 atoms): 10 s on 4 vCPUs (AMD EPYC).", "r²SCAN single point, 13 runs (11 atoms): from 9 s (225 k-points, light settings) to 43 s (225 k-points, spin-polarised, light settings) on 4 vCPUs (AMD EPYC), summing to 5.8 min.", "r²SCAN single point, 14 runs (spin-polarised): from 16 s (22 atoms, 5×5×5 k-mesh, light settings) to 78 s (22 atoms, 270 k-points) on 16 vCPUs (AMD EPYC), summing to 7.0 min.", "r²SCAN relaxation, 4 runs (spin-polarised): from 18 s (11 atoms, 243 k-points, 6 steps) to 1.8 min (22 atoms, 112 k-points, 8 steps) on 16 vCPUs (AMD EPYC), summing to 4.3 min.", "r²SCAN single point with band energies (22 atoms, 270 k-points, bands at 120 k-points, spin-polarised): 98 s on 16 vCPUs (AMD EPYC).", "Together these used 3.9 vCPU-hours."]}}